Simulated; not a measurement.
{"material": "amorphous Sc₀.₇Tb₀.₃O₁.₅ on SiGe", "family": "amorphous insulators on silicon, germanium and other cubic channels", "design": {"channel": "SiGe", "host": "Sc", "guest": "Tb", "share": 0.3, "nitrogen": 0}, "what": "one periodic stack of amorphous Sc₀.₇Tb₀.₃O₁.₅ and SiGe(001), with two interfaces", "formula": "Sc35Tb15Ge44O91Si44", "method": "A stack is periodic, with two abrupt interfaces on SiGe(001), and has no native oxide, interlayer, hydrogen or fixed charge. The insulator has just enough extra anions to take the electrons of the faces' cut bonds. The channel is an unstrained, ordered cell of eight atoms, and not a random alloy. The insulator was melted and quenched between the faces by the learned potential PET-MAD, with every mass set to 25 u, under restraints that keep the channel whole, its back bonds free of anions, the anions apart and the film unpolarised. Then r²SCAN relaxed it for up to about eight steps at one k-point, with the channel's inner planes held, and lined up the two sides by the potentials at their atoms. The insulator's edges are medians over 6 cells of the glass alone, which PET-MAD quenched and r²SCAN relaxed. They are from PBE0 with 1/ε∞ of exact exchange, in one snapshot of PET-MAD's zero-point and 300 K vibrations. The channel's edges are HSE06's at r²SCAN's lattice, with the valence edge raised as spin–orbit coupling raises r²SCAN's. The code is our DFT code, but for the channel's lattice and spin–orbit shift and the glass's ε∞, which are VASP's.", "check_against_measurements": {"summary": "This method failed its check, against internal photoemission from one group on 12 channels and photoemission from seven groups on silicon. Between channels, a change in the insulator's conduction edge over the channel's valence edge was 0.68 eV off (root mean square), where 0.5 was allowed and predicting no change gives 0.70. A change of insulator was 0.69 eV off for electrons, against 0.64, and 0.87 for holes, against 0.92. Without silica, both were about twice as far off as predicting no change. Against internal photoemission, the conduction edges of insulators other than silica lay 0.5 eV too low on silicon, on average, and 0.5 eV too high on germanium. Barriers for holes were 0.7 eV too high on average, and Al₂O₃'s and HfO₂'s on silicon 0.9 to 2.3 eV too high. Nine of the alloy channels weren't compared, SiGe among them. The channel's gap, which the barrier for electrons subtracts, is unchecked, as are the density, the permittivity and the bonds.", "properties": {}}, "known_limit": "Where our DFT code holds a lanthanide's 4f shell in the core, it uses pslibrary's PAW files with an added f projector. That projector was set by agreement with VASP, so a repeat in VASP isn't wholly independent.", "caveats": ["The potential feels no long-range field, and it sets where the ions near the interface end up, and so the interface's dipole. Melting eight pairs again in r²SCAN moved their mean barriers by up to 0.7 eV, and the standard errors leave that out.", "A stack has a gap if r²SCAN gives it over 0.3 eV at its one k-point. The others are averaged in, and the mean is unsound if they are the majority.", "The learned potential treated Tb as Y. DFT has Tb with its 4f shell in the core, so the edges leave out any 4f levels.", "By our own rule, a cell is partly crystallised if its cations' strongest Bragg peak is over half a perfect crystal's. Glassy ones have 0.15 to 0.4 of it, and some lie between.", "The hybrid's gaps of these glasses can miss those of real films by about 2 eV either way. Silica's is 9.9 eV against a measured 8.9 (Afanas'ev and Stesmans, 2000)."], "this_stack": {"electron_barrier_ev": 1.721, "hole_barrier_ev": 3.131, "r2scan_gap_at_one_k_point_ev": 0.845}, "mean_of_all_stacks": {"electron_barrier_ev": 2.136, "hole_barrier_ev": 2.717, "percent_with_a_gap": 80.0}, "partly_crystallised": false, "strongest_bragg_peak_of_the_cations": 0.462, "mean_atom_of_the_channel_faces": {"bonds_to_insulator_anions": 2.062, "bonds_to_insulator_cations": 0.0, "bonds_along_the_face": 0.0, "share_with_under_four_bonds": 0.0}, "largest_force_left_ev_angstrom": 0.065, "quench_ps": 13.8, "structure_from_learned_potential": {"lattice_angstrom": [[11.106, 0.0, 0.0], [0.0, 11.106, 0.0], [0.0, 0.0, 31.382]], "sites_fractional": [["Si", 0.0238, 0.946, 0.4734], ["Ge", 0.2737, 0.2853, 0.4408], ["Si", 0.0177, 0.5257, 0.4394], ["Ge", 0.2466, 0.731, 0.4326], ["Si", 0.5211, 0.0317, 0.4506], ["Ge", 0.7378, 0.229, 0.4398], ["Si", 0.4963, 0.4809, 0.4397], ["Ge", 0.774, 0.7877, 0.4452], ["Si", 0.1181, 0.3787, 0.3977], ["Ge", 0.3835, 0.1276, 0.4013], ["Si", 0.113, 0.8853, 0.4043], ["Ge", 0.3928, 0.6172, 0.3938], ["Si", 0.6196, 0.3646, 0.3952], ["Ge", 0.8971, 0.1055, 0.404], ["Si", 0.6222, 0.8921, 0.4021], ["Ge", 0.8744, 0.6329, 0.3977], ["Si", 0.9984, 0.2454, 0.3558], ["Ge", 0.2445, 0.0034, 0.3579], ["Si", 0.0047, 0.7565, 0.3551], ["Ge", 0.2475, 0.5003, 0.3529], ["Si", 0.4994, 0.2457, 0.3522], ["Ge", 0.7518, 0.0088, 0.3553], ["Si", 0.5111, 0.7566, 0.3551], ["Ge", 0.7445, 0.5004, 0.3544], ["Si", 0.1223, 0.125, 0.3097], ["Ge", 0.3778, 0.375, 0.3097], ["Si", 0.1223, 0.625, 0.3097], ["Ge", 0.3778, 0.875, 0.3097], ["Si", 0.6223, 0.125, 0.3097], ["Ge", 0.8778, 0.375, 0.3097], ["Si", 0.6223, 0.625, 0.3097], ["Ge", 0.8778, 0.875, 0.3097], ["Si", 0.0027, 0.0, 0.2654], ["Ge", 0.2472, 0.25, 0.2654], ["Si", 0.0027, 0.5, 0.2654], ["Ge", 0.2472, 0.75, 0.2654], ["Si", 0.5027, 0.0, 0.2654], ["Ge", 0.7472, 0.25, 0.2654], ["Si", 0.5027, 0.5, 0.2654], ["Ge", 0.7472, 0.75, 0.2654], ["Si", 0.1223, 0.375, 0.2212], ["Ge", 0.3778, 0.125, 0.2212], ["Si", 0.1223, 0.875, 0.2212], ["Ge", 0.3778, 0.625, 0.2212], ["Si", 0.6223, 0.375, 0.2212], ["Ge", 0.8778, 0.125, 0.2212], ["Si", 0.6223, 0.875, 0.2212], ["Ge", 0.8778, 0.625, 0.2212], ["Si", 0.0027, 0.25, 0.1769], ["Ge", 0.2472, 0.0, 0.1769], ["Si", 0.0027, 0.75, 0.1769], ["Ge", 0.2472, 0.5, 0.1769], ["Si", 0.5027, 0.25, 0.1769], ["Ge", 0.7472, 0.0, 0.1769], ["Si", 0.5027, 0.75, 0.1769], ["Ge", 0.7472, 0.5, 0.1769], ["Si", 0.1223, 0.125, 0.1327], ["Ge", 0.3778, 0.375, 0.1327], ["Si", 0.1223, 0.625, 0.1327], ["Ge", 0.3778, 0.875, 0.1327], ["Si", 0.6223, 0.125, 0.1327], ["Ge", 0.8778, 0.375, 0.1327], ["Si", 0.6223, 0.625, 0.1327], ["Ge", 0.8778, 0.875, 0.1327], ["Si", 0.0036, 0.0008, 0.0891], ["Ge", 0.252, 0.2454, 0.0863], ["Si", 0.0109, 0.4992, 0.0867], ["Ge", 0.2487, 0.7413, 0.0885], ["Si", 0.5122, 0.9967, 0.088], ["Ge", 0.7492, 0.2431, 0.0869], ["Si", 0.5038, 0.501, 0.0887], ["Ge", 0.7523, 0.7444, 0.0857], ["Si", 0.1319, 0.3745, 0.0407], ["Ge", 0.4016, 0.1306, 0.0436], ["Si", 0.1227, 0.8719, 0.0478], ["Ge", 0.3787, 0.618, 0.0428], ["Si", 0.6217, 0.3746, 0.0454], ["Ge", 0.8828, 0.1167, 0.0411], ["Si", 0.6222, 0.8671, 0.041], ["Ge", 0.9002, 0.6324, 0.0402], ["Si", 0.9898, 0.2647, 0.0003], ["Ge", 0.2839, 0.9718, 0.0113], ["Si", 0.0037, 0.7818, 0.993], ["Ge", 0.278, 0.479, 0.9915], ["Si", 0.4978, 0.2741, 0.9951], ["Ge", 0.7726, 0.9669, 0.9948], ["Si", 0.4802, 0.7568, 0.9983], ["Ge", 0.7748, 0.4808, 0.0059], ["O", 0.4332, 0.1924, 0.7948], ["Sc", 0.6132, 0.5158, 0.6688], ["O", 0.6545, 0.0192, 0.7669], ["Tb", 0.3385, 0.3622, 0.6592], ["O", 0.2432, 0.5474, 0.6405], ["O", 0.5576, 0.4182, 0.7916], ["Sc", 0.8127, 0.098, 0.5926], ["Sc", 0.8793, 0.416, 0.6608], ["O", 0.3638, 0.8564, 0.653], ["O", 0.0103, 0.4185, 0.8803], ["O", 0.2366, 0.0048, 0.5776], ["O", 0.4784, 0.8945, 0.8128], ["O", 0.9413, 0.7276, 0.5603], ["O", 0.2372, 0.255, 0.4942], ["O", 0.0802, 0.3502, 0.7785], ["O", 0.7256, 0.0238, 0.8545], ["Sc", 0.5676, 0.1118, 0.545], ["O", 0.576, 0.2196, 0.9573], ["Sc", 0.3191, 0.0288, 0.6368], ["Sc", 0.3708, 0.6938, 0.6862], ["O", 0.5, 0.0329, 0.6013], ["Sc", 0.8684, 0.1259, 0.8384], ["Tb", 0.1401, 0.1426, 0.5419], ["O", 0.6232, 0.1305, 0.4659], ["Sc", 0.4961, 0.8581, 0.8759], ["O", 0.127, 0.07, 0.7629], ["O", 0.9784, 0.5458, 0.6264], ["O", 0.4708, 0.4812, 0.8792], ["O", 0.2134, 0.5177, 0.5493], ["O", 0.9903, 0.5133, 0.7131], ["O", 0.6023, 0.229, 0.7099], ["O", 0.0271, 0.2295, 0.9523], ["O", 0.1812, 0.9641, 0.8813], ["O", 0.8856, 0.8562, 0.975], ["O", 0.0887, 0.6042, 0.8178], ["Sc", 0.3369, 0.6248, 0.5875], ["O", 0.7188, 0.521, 0.5468], ["Sc", 0.7992, 0.8459, 0.5436], ["Tb", 0.549, 0.8391, 0.6217], ["Tb", 0.8091, 0.8699, 0.8869], ["O", 0.3833, 0.4042, 0.4615], ["Sc", 0.5238, 0.5886, 0.7692], ["O", 0.386, 0.3584, 0.9803], ["Sc", 0.343, 0.3736, 0.5326], ["O", 0.1027, 0.8783, 0.511], ["Tb", 0.1559, 0.2267, 0.7276], ["O", 0.4717, 0.5248, 0.7137], ["O", 0.8546, 0.9107, 0.6065], ["Tb", 0.1088, 0.4161, 0.6004], ["Sc", 0.6034, 0.8609, 0.7434], ["O", 0.7501, 0.5002, 0.951], ["O", 0.1517, 0.0481, 0.6698], ["O", 0.4609, 0.9951, 0.4964], ["O", 0.9597, 0.5167, 0.4874], ["O", 0.7967, 0.6811, 0.6677], ["Sc", 0.8257, 0.6251, 0.7329], ["O", 0.84, 0.5044, 0.7906], ["O", 0.6471, 0.7627, 0.8816], ["Sc", 0.6459, 0.1322, 0.9065], ["Sc", 0.9245, 0.5472, 0.8453], ["O", 0.2114, 0.6718, 0.7185], ["Sc", 0.831, 0.8654, 0.6675], ["O", 0.9465, 0.7581, 0.7491], ["O", 0.5042, 0.0306, 0.8846], ["O", 0.6707, 0.2177, 0.5857], ["Sc", 0.4799, 0.3009, 0.7481], ["O", 0.5929, 0.2425, 0.8537], ["O", 0.2067, 0.7508, 0.5744], ["Sc", 0.0824, 0.6287, 0.6739], ["Sc", 0.0167, 0.1697, 0.6491], ["O", 0.3938, 0.1722, 0.6644], ["Sc", 0.4211, 0.3197, 0.8478], ["Sc", 0.5803, 0.6476, 0.5346], ["Tb", 0.0825, 0.9108, 0.7201], ["O", 0.7552, 0.1128, 0.6528], ["O", 0.9426, 0.3023, 0.6137], ["O", 0.6687, 0.6944, 0.7573], ["Sc", 0.1293, 0.3294, 0.8427], ["O", 0.4947, 0.6466, 0.6406], ["O", 0.7377, 0.472, 0.6241], ["Tb", 0.2994, 0.5701, 0.8753], ["O", 0.0298, 0.0851, 0.4861], ["Sc", 0.913, 0.3778, 0.7538], ["Sc", 0.3396, 0.8005, 0.7894], ["Sc", 0.2288, 0.8506, 0.9262], ["Tb", 0.3229, 0.8778, 0.5322], ["Sc", 0.8207, 0.6258, 0.6025], ["O", 0.1466, 0.3012, 0.66], ["O", 0.5286, 0.3701, 0.6367], ["O", 0.7703, 0.3261, 0.4828], ["O", 0.8879, 0.8789, 0.4761], ["Tb", 0.2034, 0.5206, 0.7681], ["O", 0.4914, 0.2769, 0.5399], ["O", 0.3074, 0.3527, 0.7293], ["O", 0.9011, 0.7178, 0.8578], ["O", 0.8158, 0.2435, 0.7903], ["O", 0.0028, 0.0847, 0.5898], ["O", 0.2931, 0.7386, 0.4861], ["Tb", 0.7713, 0.1263, 0.7233], ["O", 0.6514, 0.8867, 0.6829], ["O", 0.9512, 0.9499, 0.8308], ["Sc", 0.1187, 0.0121, 0.8231], ["O", 0.9094, 0.9869, 0.7059], ["O", 0.2762, 0.4248, 0.8249], ["Tb", 0.0612, 0.8807, 0.5966], ["O", 0.0361, 0.8001, 0.66], ["O", 0.0507, 0.1657, 0.852], ["O", 0.1253, 0.6237, 0.4489], ["O", 0.8123, 0.2248, 0.8894], ["O", 0.3419, 0.7638, 0.8855], ["O", 0.2179, 0.0105, 0.9622], ["O", 0.7228, 0.0102, 0.5449], ["O", 0.5844, 0.5434, 0.4744], ["O", 0.2479, 0.5335, 0.941], ["Tb", 0.1643, 0.1386, 0.9145], ["O", 0.372, 0.8512, 0.9813], ["Tb", 0.1025, 0.6658, 0.5216], ["Sc", 0.5561, 0.0705, 0.8191], ["O", 0.7672, 0.4696, 0.8717], ["O", 0.7564, 0.4585, 0.7096], ["Sc", 0.7717, 0.4975, 0.4892], ["O", 0.8808, 0.3606, 0.9887], ["O", 0.6875, 0.7428, 0.5797], ["O", 0.0914, 0.7606, 0.9529], ["O", 0.3661, 0.6303, 0.8009], ["O", 0.5399, 0.6864, 0.9596], ["O", 0.4639, 0.5129, 0.5583], ["Sc", 0.7048, 0.3628, 0.8252], ["Sc", 0.6074, 0.387, 0.5764], ["O", 0.1663, 0.8521, 0.7911], ["O", 0.2732, 0.2566, 0.8788], ["O", 0.2438, 0.2865, 0.5783], ["Sc", 0.5768, 0.183, 0.6465], ["O", 0.9373, 0.2554, 0.7045], ["O", 0.4414, 0.7782, 0.7372], ["Tb", 0.6195, 0.5796, 0.908], ["Sc", 0.8705, 0.368, 0.9181], ["Sc", 0.0067, 0.7708, 0.8078], ["O", 0.7182, 0.7325, 0.4953], ["O", 0.7324, 0.9979, 0.9415], ["O", 0.4531, 0.7597, 0.5609]]}, "structure_after_r2scan": {"lattice_angstrom": [[11.106, 0.0, 0.0], [0.0, 11.106, 0.0], [0.0, 0.0, 31.382]], "sites_fractional": [["Si", 0.0233, 0.938, 0.473], ["Ge", 0.2712, 0.2807, 0.4402], ["Si", 0.0175, 0.5229, 0.4383], ["Ge", 0.2493, 0.7254, 0.4331], ["Si", 0.523, 0.0293, 0.4491], ["Ge", 0.7411, 0.2247, 0.4385], ["Si", 0.4954, 0.4733, 0.439], ["Ge", 0.7745, 0.7817, 0.444], ["Si", 0.1168, 0.3737, 0.3975], ["Ge", 0.3829, 0.1263, 0.4011], ["Si", 0.117, 0.8786, 0.4053], ["Ge", 0.3945, 0.6144, 0.3938], ["Si", 0.6201, 0.3578, 0.3951], ["Ge", 0.8999, 0.1, 0.4032], ["Si", 0.6244, 0.8884, 0.4019], ["Ge", 0.8731, 0.6289, 0.397], ["Si", 0.9951, 0.2433, 0.355], ["Ge", 0.2436, 0.0006, 0.3575], ["Si", 0.0046, 0.7551, 0.3551], ["Ge", 0.2462, 0.4983, 0.353], ["Si", 0.4978, 0.244, 0.3514], ["Ge", 0.7514, 0.0084, 0.3547], ["Si", 0.5102, 0.7553, 0.3547], ["Ge", 0.742, 0.497, 0.3541], ["Si", 0.1223, 0.125, 0.3097], ["Ge", 0.3778, 0.375, 0.3097], ["Si", 0.1223, 0.625, 0.3097], ["Ge", 0.3778, 0.875, 0.3097], ["Si", 0.6223, 0.125, 0.3097], ["Ge", 0.8778, 0.375, 0.3097], ["Si", 0.6223, 0.625, 0.3097], ["Ge", 0.8778, 0.875, 0.3097], ["Si", 0.0027, 0.0, 0.2654], ["Ge", 0.2472, 0.25, 0.2654], ["Si", 0.0027, 0.5, 0.2654], ["Ge", 0.2472, 0.75, 0.2654], ["Si", 0.5027, 0.0, 0.2654], ["Ge", 0.7472, 0.25, 0.2654], ["Si", 0.5027, 0.5, 0.2654], ["Ge", 0.7472, 0.75, 0.2654], ["Si", 0.1223, 0.375, 0.2212], ["Ge", 0.3778, 0.125, 0.2212], ["Si", 0.1223, 0.875, 0.2212], ["Ge", 0.3778, 0.625, 0.2212], ["Si", 0.6223, 0.375, 0.2212], ["Ge", 0.8778, 0.125, 0.2212], ["Si", 0.6223, 0.875, 0.2212], ["Ge", 0.8778, 0.625, 0.2212], ["Si", 0.0027, 0.25, 0.1769], ["Ge", 0.2472, 0.0, 0.1769], ["Si", 0.0027, 0.75, 0.1769], ["Ge", 0.2472, 0.5, 0.1769], ["Si", 0.5027, 0.25, 0.1769], ["Ge", 0.7472, 0.0, 0.1769], ["Si", 0.5027, 0.75, 0.1769], ["Ge", 0.7472, 0.5, 0.1769], ["Si", 0.1223, 0.125, 0.1327], ["Ge", 0.3778, 0.375, 0.1327], ["Si", 0.1223, 0.625, 0.1327], ["Ge", 0.3778, 0.875, 0.1327], ["Si", 0.6223, 0.125, 0.1327], ["Ge", 0.8778, 0.375, 0.1327], ["Si", 0.6223, 0.625, 0.1327], ["Ge", 0.8778, 0.875, 0.1327], ["Si", 0.002, 0.0017, 0.0892], ["Ge", 0.2516, 0.2447, 0.0871], ["Si", 0.0091, 0.4992, 0.087], ["Ge", 0.2484, 0.7408, 0.0892], ["Si", 0.5113, 0.9971, 0.0884], ["Ge", 0.7494, 0.2433, 0.0871], ["Si", 0.5035, 0.5001, 0.089], ["Ge", 0.7519, 0.7451, 0.0862], ["Si", 0.1285, 0.3712, 0.0418], ["Ge", 0.3988, 0.1291, 0.0438], ["Si", 0.121, 0.8709, 0.0486], ["Ge", 0.3769, 0.6168, 0.0434], ["Si", 0.6209, 0.3733, 0.0453], ["Ge", 0.8802, 0.1166, 0.0405], ["Si", 0.6211, 0.8672, 0.0415], ["Ge", 0.8966, 0.6314, 0.0402], ["Si", 0.986, 0.2651, 0.0004], ["Ge", 0.2808, 0.9706, 0.0124], ["Si", 1.0, 0.7816, 0.9947], ["Ge", 0.2738, 0.4739, 0.9947], ["Si", 0.495, 0.2721, 0.996], ["Ge", 0.7688, 0.9672, 0.9953], ["Si", 0.4788, 0.756, 0.9998], ["Ge", 0.7719, 0.4806, 0.0058], ["O", 0.4294, 0.1926, 0.7926], ["Sc", 0.6199, 0.5134, 0.6672], ["O", 0.6512, 0.0118, 0.7675], ["Tb", 0.3457, 0.3726, 0.6633], ["O", 0.2482, 0.5549, 0.6432], ["O", 0.5504, 0.4167, 0.7934], ["Sc", 0.8069, 0.0842, 0.5932], ["Sc", 0.8817, 0.4035, 0.6599], ["O", 0.3683, 0.8618, 0.6525], ["O", 0.0033, 0.4185, 0.8788], ["O", 0.2325, 0.0002, 0.5778], ["O", 0.4606, 0.8889, 0.8074], ["O", 0.9412, 0.7191, 0.5601], ["O", 0.2348, 0.2466, 0.4935], ["O", 0.0731, 0.3425, 0.7786], ["O", 0.718, 0.0237, 0.854], ["Sc", 0.567, 0.1066, 0.5434], ["O", 0.5687, 0.2173, 0.9569], ["Sc", 0.3223, 0.0337, 0.6348], ["Sc", 0.3632, 0.701, 0.681], ["O", 0.4976, 0.0311, 0.6007], ["Sc", 0.863, 0.1235, 0.8387], ["Tb", 0.1307, 0.136, 0.5421], ["O", 0.6261, 0.126, 0.4652], ["Sc", 0.4803, 0.8511, 0.8707], ["O", 0.1303, 0.0641, 0.7639], ["O", 0.9791, 0.5382, 0.628], ["O", 0.4608, 0.4787, 0.8798], ["O", 0.2172, 0.5107, 0.5506], ["O", 0.9969, 0.5148, 0.7166], ["O", 0.6029, 0.2264, 0.7092], ["O", 0.0243, 0.2296, 0.9524], ["O", 0.1769, 0.9589, 0.8822], ["O", 0.8828, 0.8573, 0.9767], ["O", 0.066, 0.6067, 0.8131], ["Sc", 0.3393, 0.6194, 0.5861], ["O", 0.7204, 0.5144, 0.5458], ["Sc", 0.7972, 0.8339, 0.5426], ["Tb", 0.5604, 0.8382, 0.6217], ["Tb", 0.7957, 0.8684, 0.8864], ["O", 0.3805, 0.3997, 0.4609], ["Sc", 0.5145, 0.5822, 0.7664], ["O", 0.383, 0.3565, 0.9816], ["Sc", 0.3409, 0.3646, 0.5318], ["O", 0.1002, 0.8732, 0.5123], ["Tb", 0.1595, 0.2235, 0.7277], ["O", 0.4821, 0.4942, 0.712], ["O", 0.8433, 0.8951, 0.6085], ["Tb", 0.1115, 0.4044, 0.6023], ["Sc", 0.6016, 0.8512, 0.7448], ["O", 0.7474, 0.5017, 0.9507], ["O", 0.1591, 0.0499, 0.6712], ["O", 0.4613, 0.9908, 0.4947], ["O", 0.9615, 0.5132, 0.4867], ["O", 0.7857, 0.6675, 0.6666], ["Sc", 0.8211, 0.6163, 0.7327], ["O", 0.8304, 0.4963, 0.79], ["O", 0.6331, 0.7612, 0.8792], ["Sc", 0.6361, 0.1289, 0.9056], ["Sc", 0.9134, 0.5469, 0.8442], ["O", 0.2089, 0.6906, 0.7198], ["Sc", 0.8396, 0.8504, 0.6702], ["O", 0.9253, 0.7699, 0.7434], ["O", 0.4969, 0.022, 0.8819], ["O", 0.6725, 0.2107, 0.5831], ["Sc", 0.4819, 0.3037, 0.7469], ["O", 0.5823, 0.238, 0.8534], ["O", 0.2093, 0.7447, 0.5746], ["Sc", 0.0825, 0.6243, 0.6744], ["Sc", 0.011, 0.1508, 0.6522], ["O", 0.394, 0.1771, 0.6645], ["Sc", 0.414, 0.3215, 0.8451], ["Sc", 0.5794, 0.64, 0.5332], ["Tb", 0.0883, 0.9089, 0.7189], ["O", 0.7455, 0.1105, 0.6518], ["O", 0.9487, 0.2892, 0.6144], ["O", 0.6644, 0.6823, 0.7578], ["Sc", 0.1208, 0.3242, 0.8421], ["O", 0.4978, 0.6469, 0.6417], ["O", 0.742, 0.459, 0.6227], ["Tb", 0.2884, 0.5647, 0.879], ["O", 0.0242, 0.0772, 0.4859], ["Sc", 0.906, 0.3694, 0.7537], ["Sc", 0.3253, 0.7895, 0.7804], ["Sc", 0.2245, 0.8479, 0.9286], ["Tb", 0.3246, 0.8746, 0.5325], ["Sc", 0.821, 0.6149, 0.6014], ["O", 0.1513, 0.304, 0.6616], ["O", 0.5312, 0.3686, 0.6342], ["O", 0.774, 0.3231, 0.4813], ["O", 0.8879, 0.8697, 0.4756], ["Tb", 0.1881, 0.5197, 0.7678], ["O", 0.4911, 0.271, 0.5388], ["O", 0.3038, 0.356, 0.7325], ["O", 0.8866, 0.718, 0.8552], ["O", 0.8091, 0.238, 0.79], ["O", 0.9957, 0.0692, 0.5917], ["O", 0.2914, 0.7304, 0.4875], ["Tb", 0.7653, 0.1158, 0.722], ["O", 0.6617, 0.8833, 0.6862], ["O", 0.9424, 0.9477, 0.8299], ["Sc", 0.1135, 0.0045, 0.824], ["O", 0.9239, 0.9992, 0.6965], ["O", 0.2616, 0.4288, 0.826], ["Tb", 0.0574, 0.8704, 0.5949], ["O", 0.0334, 0.7926, 0.6594], ["O", 0.0444, 0.1592, 0.8531], ["O", 0.1263, 0.6191, 0.448], ["O", 0.8025, 0.2265, 0.8882], ["O", 0.3362, 0.7558, 0.8894], ["O", 0.2171, 0.009, 0.9627], ["O", 0.7169, 0.9954, 0.5459], ["O", 0.5833, 0.5343, 0.4741], ["O", 0.2382, 0.526, 0.9441], ["Tb", 0.1626, 0.1368, 0.9145], ["O", 0.3689, 0.8491, 0.9833], ["Tb", 0.1054, 0.6571, 0.5209], ["Sc", 0.546, 0.0674, 0.8176], ["O", 0.7586, 0.4678, 0.8717], ["O", 0.7622, 0.4499, 0.7086], ["Sc", 0.7731, 0.4947, 0.4877], ["O", 0.8775, 0.3608, 0.9883], ["O", 0.6866, 0.7298, 0.5783], ["O", 0.0857, 0.7578, 0.9542], ["O", 0.3571, 0.627, 0.7985], ["O", 0.5388, 0.6857, 0.9611], ["O", 0.4659, 0.5074, 0.5575], ["Sc", 0.699, 0.3578, 0.8261], ["Sc", 0.6097, 0.3803, 0.5742], ["O", 0.1527, 0.8449, 0.7909], ["O", 0.2696, 0.2519, 0.8758], ["O", 0.2415, 0.2761, 0.5766], ["Sc", 0.5743, 0.1855, 0.6453], ["O", 0.9347, 0.2516, 0.7039], ["O", 0.4469, 0.7577, 0.7336], ["Tb", 0.6109, 0.579, 0.9081], ["Sc", 0.8643, 0.3683, 0.9177], ["Sc", 0.9869, 0.7732, 0.8044], ["O", 0.7184, 0.7226, 0.4938], ["O", 0.7278, 0.9978, 0.9418], ["O", 0.4555, 0.7552, 0.5613]]}, "definitions": "The barrier for holes is the channel's valence edge less the insulator's, and that for electrons is the insulator's conduction edge less the channel's. By our own rule, the glass's valence edge passes over one filled level for every 20 anions, which in oxides usually puts it 0.2 to 0.7 eV under the highest, and with nitrogen can put it further. Its conduction edge passes over up to as many empty levels that are spread over fewer than ten atoms.", "run_times": ["r²SCAN and HSE06 on the channel's crystal in our DFT code (8 atoms): 40 s on 16 vCPUs (AMD EPYC).", "melt, quench and vibrations of the glass with PET-MAD, 6 runs (100 atoms): 2,070 to 2,131 s each on 4 vCPUs (Intel Xeon).", "r²SCAN relaxation of the glass in our DFT code, 6 runs (100 atoms): 109 to 478 s each on 16 vCPUs (AMD EPYC).", "levels of the glass in our DFT code, once with HSE06 and twice with dielectric-dependent PBE0, 6 runs (100 atoms): 231 to 417 s each on 16 vCPUs (AMD EPYC, Intel Xeon).", "melt and quench of the insulator on the channel with PET-MAD, 10 runs (229 atoms): 654 to 1,283 s each on 16 vCPUs (AMD EPYC, Intel Xeon).", "r²SCAN relaxation of the stack in our DFT code, 10 runs (229 atoms): 220 to 817 s each on 16 vCPUs (AMD EPYC, Intel Xeon)."]}